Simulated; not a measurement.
{"formula": "CaIr2Al2", "space_group": "P4/mbm", "property": "Bader charges", "method": {"name": "r²SCAN, with Bader's analysis of the density", "program": "our DFT code", "known_error": "In our tests on over 100 crystals, our DFT code's and VASP's mean charges of an element differed by 0.01 e in the median, and by about 0.3 e at most, in perchlorates, where our DFT code's match a calculation with all the electrons."}, "notes": ["A Bader charge is not an oxidation state: in a salt it's usually smaller, and in an alloy it also counts how the atoms share the space.", "Our own script averages the atoms' charges, and gives any maximum of the density on a bond between two like atoms of a non-metal or metalloid to those atoms.", "Electrons between the atoms, as in an electride, count as an atom's unless the density has a maximum there.", "The values leave out spin–orbit coupling."], "caution": "The crystal's structure or ground state is in some doubt; see the notes after the results.", "structure": {"cell": {"a": 7.481, "c": 2.866}, "sites": [["Ca", "2a", 0, 0, 0], ["Ir", "4h", 0.1638, 0.6638, 0.5], ["Al", "4g", 0.3716, 0.8716, 0]], "relaxed_in": "r²SCAN", "starting_structure": "a calculated one from the Alexandria database"}, "values": {"mean_charges_e": {"Ca": 1.3, "Ir": -2.63, "Al": 1.98}, "mean_basin_volumes_Å3": {"Ca": 12.1, "Ir": 28.2, "Al": 5.9}}, "ground_state": {"method": "r²SCAN", "program": "our DFT code", "energy_above_hull_meV_per_atom": 45, "magnetic_order": "none"}, "notes_on_the_results": {"notes": ["The remaining notes are on the crystal's structure and ground state.", "Another structure of this formula, one from OQMD in space group P4/nmm, lies 14 meV per atom below the crystal."]}, "run_times": {"this_property": ["Our DFT code, r²SCAN single point with Bader charges (10 atoms, 550 k-points): 38 s on 4 vCPUs (Intel Xeon)."]}}